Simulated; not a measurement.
{"formula": "K3NpSb2Se6", "space_group": "C2/m", "property": "orbital make-up of the electronic states", "method": {"name": "r²SCAN+rVV10, with Löwdin's projections of the states", "program": "our DFT code", "known_error": "In our tests on 61 crystals, our DFT code and VASP agreed within 0.05 eV on a centre and 1 point on a share nine times in ten, but another choice of orbitals often changes a share by 10 to 60% of itself, and typically moves a centre by 0.1 eV, or by 0.3 for an early metal's d and 0.7 for a metal's p."}, "notes": ["Our DFT code projects the states on free atoms' orbitals, made orthogonal by Löwdin's method, and our own script averages over energy, so counts and shares are approximate.", "A shell's centre is the mean energy of the middle 80% of its filled states, over all its element's atoms, and its marks are the means around their 10% and 90% points. Its count includes its share of the bonds, so a formally empty shell has one too.", "Energies are from the valence-band top, and states are counted down to −12 eV, or −17 for K 3p, Np 6d, Sb 5s, Sb 5p and Se 4p. A shell may have gaps between its marks, so its centre is a mean and needn't be a level. Weight in a distant band can pull a mark far out, and the centre too.", "In reality the 5f states of Np are much changed by spin–orbit coupling and by correlation, which are left out, so their figures are only a rough guide.", "The shares of the highest filled and the lowest empty state are means over any states that are degenerate with them. Those within 0.3 eV can differ, since a flatter band nearby can outweigh that state.", "The rest of the states lies in shells that aren't named, such as most elements' outer s, or in no orbital, as between the atoms. Most metals' empty p shells aren't projected on, so their neighbours' counts and shares take in part of that weight.", "The d shell of Np is wide enough to take in part of the neighbours' states, so its weight in the filled states can be too high.", "These states are calculated without spin–orbit coupling, which would split Sb 5p and Se 4p.", "The remaining notes are on the crystal's structure and ground state.", "A partly filled 5f shell has several states in r²SCAN, and a calculation can end in one that is up to 0.1 eV per atom above the lowest, with another gap and another ranking of the magnetic orders.", "The ground state's moments on neptunium are the spins alone, without the orbital moments that spin–orbit coupling brings. The real moments on neptunium, and their order, may be quite different, or they may vanish.", "r²SCAN puts the filled 5f levels of neptunium too high and the empty ones too low, so the real gap may be much wider than r²SCAN's.", "With spin–orbit coupling a gap in r²SCAN+rVV10 is usually too narrow, so it needn't be nearer the real one than the gap without.", "r²SCAN+rVV10 can choose the wrong magnetic order, or give one to a crystal that really has none."], "caution": "The crystal's structure or ground state is in some doubt; see the notes after the results.", "structure": {"cell": {"a": 7.324, "b": 12.686, "c": 7.966, "beta": 107.85}, "sites": [["K", "2a", 0, 0, 0], ["K", "4g", 0, 0.3336, 0], ["Np", "2d", 0, 0.5, 0.5], ["Sb", "4h", 0, 0.1668, 0.5], ["Se", "4i", 0.2322, 0, 0.711], ["Se", "8j", 0.2394, 0.3309, 0.711]], "relaxed_in": "r²SCAN+rVV10", "starting_structure": "a calculated one from the Alexandria database"}, "values": {"filled_shells": {"K 3p": {"electrons_per_atom": 6.0, "centre_eV": -14.31, "lower_mark_eV": -14.5, "upper_mark_eV": -14.0}, "Np 6d": {"electrons_per_atom": 1.9, "centre_eV": null, "lower_mark_eV": null, "upper_mark_eV": -1.3}, "Np 5f": {"electrons_per_atom": 4.2, "centre_eV": -0.31, "lower_mark_eV": -1.7, "upper_mark_eV": 0.0}, "Sb 5s": {"electrons_per_atom": 2.0, "centre_eV": -8.49, "lower_mark_eV": -12.4, "upper_mark_eV": -1.1}, "Sb 5p": {"electrons_per_atom": 2.3, "centre_eV": null, "lower_mark_eV": null, "upper_mark_eV": -3.1}, "Se 4p": {"electrons_per_atom": 4.8, "centre_eV": -2.66, "lower_mark_eV": -4.7, "upper_mark_eV": -1.4}}, "shares_within_0.3_eV_of_the_valence_band_top_percent": {"Np 5f": 86, "Se 4p": 11, "Sb 5p": 1, "Sb 5s": 1, "the rest": 1}, "shares_within_0.3_eV_of_the_conduction_band_bottom_percent": {"Sb 5p": 49, "Se 4p": 22, "Np 5f": 10, "Np 6d": 1, "the rest": 18}, "shares_of_the_highest_filled_state_percent": {"Np 5f": 83, "Se 4p": 15, "the rest": 2}, "shares_of_the_lowest_empty_state_percent": {"Sb 5p": 49, "Se 4p": 22, "Np 5f": 6, "the rest": 23}}, "ground_state": {"method": "r²SCAN+rVV10", "program": "our DFT code", "energy_above_hull_meV_per_atom": 16, "magnetic_order": "antiferromagnetic"}, "notes_on_the_results": {"notes": ["Part of Np 6d lies far down, among the s bands, which pull its lower mark down to −13.0 eV, and can pull its centre too, which comes out at −4.34 eV, so neither is given as a value.", "Part of Sb 5p lies far down, among the s bands, which pull its lower mark down to −10.5 eV, and can pull its centre too, which comes out at −4.52 eV, so neither is given as a value.", "The highest energy at which K 3p holds most of the states is −14.16 eV, and the next band begins 0.05 eV above that.", "The remaining notes are on the crystal's structure and ground state.", "The ground state's band edges weren't searched for again with spin–orbit coupling, so its gap with that may be too wide."]}, "run_times": {"this_property": ["Our DFT code, r²SCAN+rVV10 single point with density of states (24 atoms, 48 k-points, 320-point k-mesh for the density of states, spin-polarised): 5.2 min on 16 vCPUs (Intel Xeon)."]}}